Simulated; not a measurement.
{"formula": "ZrVCl6", "space_group": "P-31c", "property": "effective masses", "method": {"name": "r²SCAN+U+rVV10 without spin–orbit coupling or phonons, as the bare bands' conductivity masses, averaged over each edge's carriers at 300 K", "program": "The DFT code and BoltzTraP2 26.3.1"}, "notes": ["A carrier's mass is the harmonic mean over directions.", "The distance to the next band is the least at one k-point, among the states within 0.1 eV of the edge.", "The moments are held in their order, which a real crystal may have lost at 300 K. Another order, even of nearly the same energy, can halve or double a heavy mass.", "Values are capped at 50 mₑ. A heavier mass is only rough, and the interpolation's noise can make it far too light.", "These masses can depend strongly on the U, and with the same U two codes differed by a quarter in one of our tests. Real carriers in such a crystal may hop as small polarons, which are left out.", "The remaining notes are on the crystal's structure and ground state.", "In our tests on five chlorides and bromides, the gap in r²SCAN with a U was up to 1.5 eV too narrow.", "r²SCAN+U+rVV10 can choose the wrong magnetic order, or give one to a crystal that really has none."], "caution": "Some of these results are doubtful; see the notes after them.", "structure": {"cell": {"a": 6.227, "c": 11.737}, "sites": [["Zr", "2c", "1/3", "2/3", 0.25], ["V", "2a", 0, 0, 0.25], ["Cl", "12i", 0.0141, 0.3343, 0.1289]], "relaxed_in": "r²SCAN+U+rVV10 (U = 1 eV on V)", "starting_structure": "a calculated one, made by putting other elements into a structure from the Materials Project or the Crystallography Open Database and relaxing it with the learned potential PET-OMat"}, "values": {"electron_mass_mₑ": 5.4, "electron_masses_by_direction_mₑ": {"in the ab plane": 3.7, "along c": "over 50"}, "electron_density_of_states_mass_mₑ": 11, "effective_density_of_conduction_states_at_300_K_per_cm3": 8.6e+20, "conduction_bottom_at": "M", "distance_to_the_next_conduction_band_of_its_spin_eV": 0.04, "hole_mass_mₑ": 27, "hole_masses_by_direction_mₑ": {"in the ab plane": 18, "along c": "over 50"}, "hole_density_of_states_mass_mₑ": 28, "effective_density_of_valence_states_at_300_K_per_cm3": 3.7e+21, "valence_top_at": "M", "distance_to_the_next_valence_band_of_its_spin_eV": 0.0}, "ground_state": {"method": "r²SCAN+U+rVV10", "program": "dft", "energy_above_hull_meV_per_atom": 0, "magnetic_order": "antiferromagnetic", "kind_of_order_is_decided_in_this_method": false}, "notes_on_the_results": {"notes": ["Electrons, whose edge lies at M: 3.66 mₑ in the ab plane and 77 along c, with a harmonic mean of 5.36. Their density-of-states mass, with all bands and valleys, is 10.6 mₑ. At the edge's own wavevector, the next band of its spin lies 0.15 eV higher. Among the states within 0.1 eV of the edge, that vertical distance falls to about 0.04 eV.", "Holes, whose edge lies at M: 18.3 mₑ in the ab plane and 760 along c, with a harmonic mean of 27.1. Their density-of-states mass, with all bands and valleys, is 27.9 mₑ. At the edge's own wavevector, the next band of its spin lies 0.06 eV lower. Among the states within 0.1 eV of the edge, that vertical distance falls to zero.", "The remaining notes are on the crystal's structure and ground state.", "The magnetic order is undecided, since the lowest states are too close to rank with confidence.", "The gap depends on the order: in r²SCAN+U+rVV10 and on the same k-points, another state, with a net moment of 3.0 μB per formula unit, has a gap that is 0.07 eV narrower."], "on_the_method": {"known_error": "We have no test on magnets or on bands as narrow as its electrons' and holes', whose masses depend strongly on the functional and the U, and whose real carriers often hop as small polarons."}}, "run_times": {"this_property": ["r²SCAN+U+rVV10 single point with band energies, 4 runs (16 atoms, 144 k-points, spin-polarised): from 12 s (bands at 28 k-points) to 1.8 min (bands at 320 k-points) on 16 vCPUs, summing to 3.8 min.", "BoltzTraP2, band interpolation and Boltzmann transport (16 atoms, 18 bands, 115 irreducible k-points): 7 s on 4 vCPUs (AMD EPYC).", "Together these used 61 vCPU-minutes."]}}